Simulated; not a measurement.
{"formula": "LaMn2GeN", "space_group": "Cmcm", "property": "band gap and magnetic moments under pressure", "method": {"name": "r²SCAN, from cells of slightly less and more volume with the shape and atoms relaxed, at 0 K", "program": "dft", "known_error": "In our tests of r²SCAN on nine mostly stiff crystals without moments, the gap's dE/d ln V was on average 1.0 eV from the measured one and its dE/dP 7 meV per GPa, though a soft crystal's error per GPa can be many times that, and those tests say nothing of a magnet's slopes."}, "notes": ["The remaining notes are on the crystal's structure and ground state.", "r²SCAN can choose the wrong magnetic order, or give one to a crystal that really has none."], "caution": "Some of these results are doubtful; see the notes after them.", "values": {"gap_slope_with_pressure_meV_per_GPa": 3.3, "gap_slope_with_log_volume_eV": -0.31, "least_direct_gap_slope_with_log_volume_eV": -2.2, "log_moment_slope_with_log_volume": 0.73, "hydrostatic_bulk_modulus_GPa": 95.6}, "structure": {"cell": {"a": 3.915, "b": 11.535, "c": 7.377}, "sites": [["La", "4c", 0, 0.4577, 0.25], ["Mn", "8f", 0, 0.1625, 0.0568], ["Ge", "4c", 0, 0.7321, 0.25], ["N", "4a", 0, 0, 0]], "relaxed_in": "r²SCAN", "starting_structure": "a calculated one, made by putting other elements into a structure from the Materials Project or the Crystallography Open Database and relaxing it with the learned potential PET-OMat"}, "ground_state": {"method": "r²SCAN", "program": "dft", "energy_above_hull_meV_per_atom": 0, "band_gap_eV": 0.08, "magnetic_order": "antiferromagnetic"}, "notes_on_the_results": {"notes": ["With 1% less and more volume (steps of 0.01 in ln V), and the shape and atoms relaxed, in the same magnetic order, the pressure changes by +0.97 and −0.94 GPa, which is a bulk modulus of 95.6 GPa. Each 1% of volume changes a by 0.30%, b by 0.37% and c by 0.33%.", "The r²SCAN gap changes by +4 meV when squeezed and by −2 meV when stretched, so dE/d ln V is −0.31 eV and dE/dP is 3.3 meV per GPa.", "The least direct gap changes by +23 meV when squeezed and by −21 meV when stretched, so its dE/d ln V is −2.20 eV and its dE/dP is 23.1 meV per GPa.", "The integral of the spin density's size, which is 1.60 μB per atom, changes by −0.74% when squeezed and by +0.72% when stretched, so d ln m/d ln V is 0.73.", "A slope of under 1 eV in the volume is within the method's error, so even its sign is unsure.", "The remaining notes are on the crystal's structure and ground state.", "Calculated moments can open a gap as narrow as this crystal's in one that is really a metal, as r²SCAN's do in TaSe₂, though a real gap may also be wider."]}, "run_times": {"this_property": ["r²SCAN relaxation in a fixed cell, 6 runs (10 atoms, 540 k-points, spin-polarised): from 25 s (1 step) to 63 s (4 steps) on 16 vCPUs (AMD EPYC), summing to 4.5 min.", "r²SCAN single point with band energies, 2 runs (10 atoms, 540 k-points, spin-polarised): 37 s (bands at 204 k-points) and 39 s (bands at 244 k-points) on 16 vCPUs (AMD EPYC).", "Together these used 91 vCPU-minutes."]}}